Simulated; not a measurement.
{"formula": "Zr4ZnC2", "space_group": "Cmcm", "property": "electric field gradients and quadrupole couplings", "method": {"name": "r²SCAN", "program": "dft", "known_error": "In our tests on 74 crystals, 83 quadrupole couplings of various elements lay typically 10% from the measured ones, and within 25% four times in five, though small ones can be far off."}, "notes": ["The gradients are for atoms at rest. Vzz is the tensor's principal value of largest size. A coupling is the size of eQVzz/h, for the isotope's tabulated quadrupole moment Q (Stone, IAEA, INDC(NDS)-0833, 2021). A site's number counts its element's sites in the structure's order."], "caution": "Some of these results are doubtful; see the notes after them.", "values": {"sites": {"Zr1": {"Vzz_1e21_V_per_m2": 11.7, "asymmetry": 0.19, "isotope": "91Zr", "quadrupole_coupling_size_MHz": 49.8, "highest_NQR_line_MHz": 14.8}, "Zr2": {"Vzz_1e21_V_per_m2": -8.01, "asymmetry": 0.69, "isotope": "91Zr", "quadrupole_coupling_size_MHz": 34.1, "highest_NQR_line_MHz": 9.5}, "Zr3": {"Vzz_1e21_V_per_m2": 1.89, "asymmetry": 0.64, "isotope": "91Zr", "quadrupole_coupling_size_MHz": 8.02, "highest_NQR_line_MHz": 2.25}, "Zn": {"Vzz_1e21_V_per_m2": -2.66, "asymmetry": 0.6, "Vzz_axis": "along c", "isotope": "67Zn", "quadrupole_coupling_size_MHz": 7.84, "highest_NQR_line_MHz": 2.22}, "C": {"Vzz_1e21_V_per_m2": 0.31, "asymmetry": 0.68}}}, "structure": {"cell": {"a": 3.415, "b": 11.327, "c": 11.9}, "sites": [["Zr", "4a", 0, 0, 0], ["Zr", "4c", 0, 0.4269, 0.25], ["Zr", "8f", 0, 0.2615, 0.6072], ["Zn", "4c", 0, 0.1121, 0.25], ["C", "8f", 0, 0.3635, 0.0596]], "relaxed_in": "r²SCAN", "starting_structure": "a calculated one from the Alexandria database"}, "ground_state": {"method": "r²SCAN", "program": "dft", "energy_above_hull_meV_per_atom": 33, "magnetic_order": "none"}, "notes_on_the_results": {"notes": ["At Zr1, Zr2, Zr3 and C, a coarser mesh of k-points may change the gradient by up to a quarter, or by 0.04 × 10²¹ V/m² where it is small."]}, "run_times": {"this_property": ["r²SCAN single point with electric field gradients, 2 runs (14 atoms): 9 s (450 k-points) and 23 s (900 k-points) on 16 vCPUs (AMD EPYC)."]}}